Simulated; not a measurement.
{"formula": "C6H14Cl2N2O2Zn", "space_group": "P-1", "property": "refractive index and optical absorption", "method": {"name": "r²SCAN+rVV10 by independent particles, moved to HSE06's gap, without excitons, local fields, phonons or spin–orbit coupling", "program": "dft", "known_error": "In our tests on three crystals of molecules or rare-gas atoms the refractive index was 6 to 9% too high, partly because their relaxed cells are denser than the measured ones."}, "notes": ["Local fields, which are strong in a molecule or a molecular ion, would lower the index most along its bonds, and can halve the birefringence, though they hardly changed a carbonate's.", "The onsets rest on HSE06's gap, which is too narrow in such crystals, and leave out excitons, which lower a real edge and so take back much of that error, or reverse it. In our two tests, that gap lay 0.3 and 0.4 eV above the measured edge of absorption.", "Coordinates of k are in the reciprocal axes of the conventional cell.", "The remaining notes are on the crystal's structure and ground state.", "In a crystal of molecules, the gap in r²SCAN+rVV10 was typically 35 to 45% narrower than by G₀W₀ in our tests."], "structure": {"cell": {"a": 7.084, "b": 8.502, "c": 10.498, "alpha": 87.29, "beta": 71.55, "gamma": 67.73}, "sites": [["N", "2i", 0.0088, 0.0694, 0.2286], ["N", "2i", 0.1916, 0.5235, 0.7248], ["H", "2i", 0.0359, 0.2297, 0.7895], ["H", "2i", 0.0029, 0.676, 0.9565], ["H", "2i", 0.2185, 0.4183, 0.5611], ["H", "2i", 0.1973, 0.5267, 1.0221], ["H", "2i", 0.2787, 0.0045, 0.0928], ["H", "2i", 0.1919, 0.0877, 0.8792], ["H", "2i", 0.3209, 0.1342, 0.7149], ["H", "2i", 0.2416, 0.7056, 0.9489], ["H", "2i", 0.3016, 0.7564, 0.5684], ["H", "2i", 0.3586, 0.94, 0.5194], ["H", "2i", 0.423, 0.6097, 0.1349], ["H", "2i", 0.3769, 0.5636, 0.3071], ["H", "2i", 0.4833, 0.8072, 0.6274], ["H", "2i", 0.45, 0.7358, 0.2533], ["Zn", "2i", 0.0684, 0.2682, 0.2822], ["C", "2i", 0.1576, 0.968, 0.7206], ["C", "2i", 0.1791, 0.114, 0.7787], ["C", "2i", 0.1745, 0.611, 0.9415], ["C", "2i", 0.2932, 0.508, 0.81], ["C", "2i", 0.3336, 0.8597, 0.6025], ["C", "2i", 0.4764, 0.6065, 0.2216], ["O", "2i", 0.1626, 0.9619, 0.1164], ["O", "2i", 0.3201, 0.4251, 0.6038], ["Cl", "2i", 0.0585, 0.2719, 0.4952], ["Cl", "2i", 0.3846, 0.2185, 0.1207]], "relaxed_in": "r²SCAN+rVV10", "starting_structure": "a measured one from the Crystallography Open Database"}, "values": {"refractive_index_at_long_wavelengths": 1.62, "electronic_permittivity": 2.62, "refractive_index_at_589_nm": 1.64, "refractive_index_at_589_nm_by_polarisation": {"at 28° from b": 1.56, "at 13° from a": 1.66, "at 37° from c": 1.69}, "birefringence_at_long_wavelengths": 0.117, "birefringence_at_589_nm": 0.125, "abbe_number": 46, "onset_of_direct_absorption_at_1_per_μm_eV": 5.9, "onset_above_band_gap_eV": 0.05, "onset_of_direct_absorption_at_10_per_μm_eV": 5.98, "direct_absorption_at_589_nm_per_μm": 0, "efficiency_of_an_ideal_solar_cell_0.5_μm_thick_by_direct_absorption_percent": 0.0}, "ground_state": {"method": "r²SCAN+rVV10", "program": "dft", "energy_above_hull_meV_per_atom": 249, "magnetic_order": "none"}, "notes_on_the_results": {"notes": ["Every transition is moved up by 1.18 eV, which makes the least direct gap 5.90 eV, as in HSE06. The band gap in HSE06 is 5.85 eV, and without phonons nothing is absorbed between the two.", "The transition across r²SCAN+rVV10's least direct gap, at the zone-boundary point k = (0.5, 0.5, 0), is forbidden or nearly so: its Kane energy 2|p|²/m is under 0.01 eV. The first transition at that point whose mean Kane energy is 1 eV or more lies 0.44 eV higher. But absorption is strong just above that gap, so the transition across the least direct gap doesn't describe the edge.", "Some polarisation reaches 1 per μm at 5.90 eV, and at 6.25 eV all of them do, a spread of 0.35 eV. The first polarisation lies at 25° from a and the last nearly perpendicular to the ac plane, 83° apart.", "Up to 13 eV, the mean ε₂, smoothed by 0.1 eV, has peaks of 2.8 at 6.3 eV, 2.6 at 10.0 eV and 3.1 at 12.4 eV.", "The remaining notes are on the crystal's structure and ground state.", "Its volume ends 8% smaller than in the measured structure from which it began. The calculation leaves out thermal and zero-point expansion."]}, "run_times": {"this_property": ["HSE06 single point with band energies (54 atoms, 12 k-points, bands at 7 k-points): 59 s on 16 vCPUs (Intel Xeon).", "r²SCAN+rVV10 single point with independent-particle optics (54 atoms, 32 k-points, 16-point k-mesh for the optics, 219 bands, k·p interpolation between the k-points): 25 s on 16 vCPUs (AMD EPYC).", "r²SCAN+rVV10 single point with independent-particle optics (54 atoms, 32 k-points, 1 k-point for the optics, 89 empty bands): 28 s on 16 vCPUs (AMD EPYC).", "Together these used 30 vCPU-minutes."]}}